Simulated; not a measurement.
{"formula": "WMoS4", "space_group": "Amm2", "property": "point defect", "of": {"defect": "W vacancy"}, "method": {"name": "r²SCAN+rVV10 supercell at one k-point, searched from several starting structures in PBEsol, corrected for its size, and set against HSE06's band edges", "program": "VASP 6.6.1, with our DFT code for the band edges and the permittivity, and pydefect 0.10.1 for the correction", "known_error": "This sort of defect wasn't checked systematically, but donors' levels deeper than 0.1 eV were 0.4 eV from measured ones on average, and anion vacancies' 0.6 eV; formation energies were 0.5 eV off for Schottky and Frenkel pairs, nearly all in halides, and a like calculation of neutral oxygen vacancies was 0.8 eV off."}, "notes": ["Charges from +2 to −4 were calculated, in a supercell of 54 atoms whose images lie 9.5 Å apart. There, at one mean-value k-point, away from Γ, VASP relaxed 51 defect structures with PBEsol, and then, with r²SCAN+rVV10, the best at each charge that the defect held. A relaxation stops, often at its first step in the second functional, once it is predicted to gain under 4 meV more in the first or 8 meV in the second, and that gain is counted. One that runs out of steps may have up to 50 meV left. The size correction (after Kumagai and Oba) uses a static permittivity of 5.3 to 14.0 by axis.", "The remaining notes are on the crystal's structure and ground state.", "The gap in r²SCAN+rVV10 is typically 20 to 30% too narrow, by our tests."], "caution": "Some of these results are doubtful; see the notes after them.", "values": {"host_band_gap_eV": 1.53, "stable_charges": [0, -1, -2, -3], "further_charges_may_be_stable": true, "transition_levels": [{"charges": "0/-1", "above_valence_band_eV": 0.4, "below_conduction_band_eV": 1.13}, {"charges": "-1/-2", "above_valence_band_eV": 0.79, "below_conduction_band_eV": 0.74}, {"charges": "-2/-3", "above_valence_band_eV": 1.3, "below_conduction_band_eV": 0.23}], "formation_energy_with_fermi_level_at_valence_band_top_eV": {"+2": 5.22, "+1": 4.45, "0": 4.26, "-1": 4.66, "-2": 5.45, "-3": 6.76, "-4": 8.52}, "formation_energy_with_fermi_level_in_mid_gap_eV": 3.9, "growth_for_these_energies": {"favours_the_defect": "most", "chemical_potentials_from_elements_at_0_K_eV": {"W": -2.75}, "in_equilibrium_with": ["elemental S", "solid WS₂ from the Materials Project"]}, "opposite_growth": {"chemical_potentials_from_elements_at_0_K_eV": {"W": 0.0}, "in_equilibrium_with": ["elemental W"], "adds_to_formation_energy_eV": 2.75}, "unpaired_electrons": {"0": 0, "-1": 1, "-2": 2, "-3": 1}, "capture_of_a_carrier": {"charge_before": -2, "captures": "hole", "zero_phonon_line_eV": 0.79, "relaxation_energy_eV": 0.04, "mean_phonon_energy_meV": null, "huang_rhys_factor": null, "classical_barrier_to_nonradiative_capture_eV": null, "emission_peak_if_radiative_eV": 0.75, "emission_width_at_300_K_eV": 0.11}}, "structure": {"cell": {"a": 3.179, "b": 12.642, "c": 5.488}, "sites": [["W", "2a", 0, 0, 0], ["Mo", "2b", 0.5, 0, 0.4978], ["S", "4d", 0, 0.1233, 0.3319], ["S", "4e", 0.5, 0.1231, 0.8329]], "relaxed_in": "r²SCAN+rVV10", "starting_structure": "a calculated one from the Open Quantum Materials Database"}, "ground_state": {"method": "r²SCAN+rVV10", "program": "our DFT code", "energy_above_hull_meV_per_atom": 3, "magnetic_order": "none"}, "notes_on_the_results": {"notes": ["Aligned by the mean electrostatic potential, HSE06's valence-band top lies 0.26 eV below r²SCAN+rVV10's, and its conduction-band bottom 0.14 eV above r²SCAN+rVV10's, whose gap is 1.13 eV with the supercell's settings. These values leave out spin–orbit coupling, which narrows the ground state's gap by 0.04 eV. Unless it is said below, a deep level stays put while those edges move, so its depth changes by that edge's shift.", "No positive state was found to be stable in the gap (though the crossing (+1/0) lies only 0.19 eV inside the valence band).", "At a charge of −3, with one unpaired electron and 57% of the atoms' spin on two Mo, its 6 nearest S (at first 2.40 Å away) move about 0.05 Å outwards. At a charge of −2, with two unpaired electrons and 69% of the atoms' spin on four Mo, its 6 nearest S (at first 2.40 Å away) move about 0.05 Å outwards. At a charge of −1, with one unpaired electron and 49% of the atoms' spin on two Mo, its 6 nearest S (at first 2.40 Å away) move about 0.05 Å outwards. At a charge of 0, its 6 nearest S (at first 2.40 Å away) move about 0.05 Å outwards.", "These energies put the crystal 3 meV per atom above its competing phases of other formulas, which is within the functional's error, so it is taken as level with them, which narrows the chemical potentials' range or fixes them.", "At a charge of −2 the defect can capture a hole from the valence-band top, which frees 0.79 eV. The atoms then move, by 0.9 amu^½ Å in mass-weighted distance, and give 0.04 eV to phonons, so the emission peaks at 0.75 eV. They relax too little within the cell for the phonons' energy to be told from noise, but by a classical estimate the band is 0.11 eV wide at half its height at 300 K. As it came, that energy is 36 meV, for a Huang–Rhys factor of 1.1, which is only for information. The two states' parabolas cross 3.5 eV up, which is the classical barrier to capture without light. Any error in HSE06's gap passes into these energies. With so little relaxation the barrier can't be told from noise either. In our tests in GaN, this method's emission peaks were 0.15 to 0.9 eV too low.", "At a charge of −2 or above, the vacancy's holes can bond the anions around it in many ways. So further starting structures brought those anions together, or moved one towards the empty site. The most promising new structures, if any, were also relaxed in r²SCAN+rVV10, and count where it finds them clearly lower. A still lower one isn't ruled out. That near the conduction-band bottom, and at so high a charge, (−2/−3) may not lie in the gap at all, given the error of the correction for the cell's size.", "These further numbers aren't settled. At a charge of −3 the search for a trapped hole found one that is bound by 1.58 eV, but only 19% of it lies on its leading atom.", "The closed shell at a charge of −4 didn't come out stable, but may be, since in r²SCAN the size correction and the valence-band top's move to HSE06's come to over two thirds of its level's height.", "The size correction reaches 3.4 eV, so the energy at a charge of −3 and −4 is less sure. Each charge's spin was chosen at a k-point that splits degenerate levels, and in PBEsol unless another came close there, so a higher one may be the true one.", "The remaining notes are on the crystal's structure and ground state.", "The crystal's relaxation moved far from the starting structure."]}, "run_times": {"this_property": ["Our DFT code, r²SCAN single point, 2 runs (6 atoms): 4 s (105 k-points) and 7 s (324 k-points) on 4 vCPUs (AMD EPYC).", "Our DFT code, r²SCAN single point with band energies, 4 runs (6 atoms): from 5 s (105 k-points, bands at 39 k-points) to 9 s (243 k-points, bands at 4 k-points) on 4 vCPUs (AMD EPYC), summing to 31 s.", "Our DFT code, HSE06 single point with band energies (6 atoms, 150 k-points, bands at 4 k-points): 50 s on 16 vCPUs (AMD EPYC).", "Our DFT code, r²SCAN DFPT Γ-point phonons, permittivity and Born charges with their ground state (6 atoms, 168 k-points, further k-points of its own for the field's response): 18 s on 16 vCPUs (AMD EPYC).", "pydefect, finite-size charge corrections, 57 runs: 2 to 4 s each on 4 vCPUs, summing to 2.4 min.", "Its runs, timed or not, include those on the perfect crystal, and any on an element, but not those behind its hull of competing phases."]}}